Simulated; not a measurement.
{"material": "amorphous Si₆₉Al₂₀Zn₁₁ oxide", "family": "silicate glasses and oxynitrides", "design": {"base": "Si", "second": "Zn", "second_percent": 11, "third": "Al", "third_percent": 20, "fourth": null, "fourth_percent": 0, "nitrogen": 0}, "nominal_atomic_percent": {"Al": 7.17, "O": 64.16, "Si": 24.73, "Zn": 3.94}, "method": "One cell of this glass, which learned potentials quenched from the melt and DFT then relaxed. One cell's values scatter about the glass's. Springs kept the hot anions from pairing. So fast a quench leaves more disorder than a real glass has, and the composition may really crystallise or unmix. VASP then calculated the cells in r²SCAN+rVV10 at one k-point, without spin. A cell counts as relaxed if no force is over 0.15 eV/Å. A learned potential proposes how the ions follow a strain or a field, and directions in which it slides are pinned. That can leave one cell's modulus a fifth too high. The moduli are Voigt's averages, an upper bound. Neighbours are counted within 1.32 times the cation's usual distance to its three nearest anions, and their means are over the cations. The mean bond length averages each kind of bond's median. The formation energy is from the elements' crystals and molecules, whose runs had their own cutoff and k-meshes, with no correction. The electrons' responses are plain r²SCAN's. The spectrum is of independent electrons on a finer mesh, with the empty bands raised by HSE06's shift. Tauc's line is fitted where α is 30,000 to 200,000 per cm, and no gap is given where it ends well below the cells' lowest transitions. The index is at 633 nm, from ε∞ in a finite field, with that spectrum's dispersion.", "check_against_measurements": {"summary": "Against measurements on dense films and bulk glasses of oxides and oxynitrides, this method's mean error, and its root-mean-square error in a change, were: density 1% low and 5% (45 cases); Young's modulus 18% low and 21% (29 cases); index 1% high and 3% (34 cases); dielectric constant κ 3% low and 37% (76 cases); Tauc gap 13% low and 23% (31 cases, and 1 with no value). Over amorphous materials of all sorts, they were 1% high and 2% for 50 bond lengths, and 1% high and 13% for 53 coordination numbers. No formation energy or thermal conductivity was compared.", "properties": {"density": {"bar": "met", "least_change_taken_as_resolved": "12%"}, "Young's modulus": {"bar": "missed, with an error in a change of 21% (23% among films), against a bar of 11% and 64% for predicting no change", "least_change_taken_as_resolved": "26%"}, "refractive index": {"bar": "missed, with an error in a change of 4.1% among films, against a bar of 3.5% and 19% for predicting no change", "least_change_taken_as_resolved": "7%"}, "dielectric constant κ": {"bar": "missed, with an error in a change of 37% (45% among films), against a bar of 15% and 90% for predicting no change", "least_change_taken_as_resolved": "45%"}, "Tauc gap": {"bar": "missed, with an error in a change of 23%, against a bar of 9% and 39% for predicting no change", "least_change_taken_as_resolved": "26%"}, "mean bond length": {"bar": "missed, with an error in a change of 2.7% among films, against a bar of 2% and 22% for predicting no change", "least_change_taken_as_resolved": "4%"}, "mean coordination number": {"bar": "missed, with an error in a change of 13% (15% among films), against a bar of 10% and 69% for predicting no change", "least_change_taken_as_resolved": "17%"}}}, "atoms_in_the_cell": {"Al": 6, "O": 63, "Si": 25, "Zn": 4}, "density_g_per_cm3": 2.623, "youngs_modulus_gpa": 65.618, "mean_coordination": 4.057, "mean_bond_length_angstrom": 1.697, "formation_energy_ev_per_atom": -2.87, "bulk_modulus_gpa": 34.84, "shear_modulus_gpa": 27.661, "failures": [], "structure_from_the_learned_potential": {"cubic_cell_side_angstrom": 11.121, "positions_angstrom": {"Al": [[5.668, 5.03, 8.305], [2.19, 10.222, 10.143], [4.674, 2.236, 6.558], [7.049, 4.748, 1.431], [2.824, 10.285, 6.816], [0.481, 0.419, 0.562]], "O": [[5.028, 7.171, 3.112], [1.249, 6.883, 5.114], [0.616, 2.082, 0.013], [7.934, 1.599, 4.469], [8.554, 7.739, 7.019], [7.732, 3.843, 5.812], [7.216, 7.354, 4.743], [2.901, 5.509, 2.822], [7.423, 10.509, 7.02], [0.686, 9.391, 4.25], [6.66, 0.544, 2.215], [7.092, 3.24, 2.303], [10.531, 8.379, 8.766], [4.561, 10.699, 7.022], [5.976, 10.292, 4.795], [4.165, 1.679, 1.911], [6.317, 6.346, 9.542], [9.904, 8.464, 2.826], [0.464, 4.424, 5.52], [7.391, 6.172, 2.457], [10.751, 6.315, 7.143], [11.034, 10.703, 1.916], [1.083, 6.356, 1.092], [2.253, 0.06, 0.692], [2.694, 0.186, 3.34], [3.304, 2.38, 10.466], [8.877, 1.642, 6.935], [2.769, 8.876, 5.8], [4.192, 1.805, 4.894], [1.834, 2.555, 4.195], [8.138, 0.522, 9.219], [2.221, 3.998, 0.875], [10.363, 2.461, 4.27], [4.072, 5.063, 9.065], [9.773, 10.915, 4.106], [2.61, 8.084, 3.199], [1.618, 9.88, 8.207], [5.171, 4.021, 6.738], [5.957, 8.506, 6.769], [5.351, 4.807, 0.945], [9.101, 1.521, 2.162], [2.107, 5.491, 7.28], [7.156, 4.202, 8.779], [9.0, 6.235, 9.107], [6.512, 6.001, 6.82], [6.766, 8.928, 1.673], [3.543, 11.064, 9.514], [4.499, 10.234, 1.671], [10.083, 10.678, 7.754], [0.333, 10.655, 10.103], [8.076, 5.037, 0.085], [6.306, 1.712, 6.404], [5.884, 5.112, 4.376], [2.131, 0.505, 5.921], [1.871, 8.72, 10.924], [3.611, 2.111, 7.893], [5.629, 1.604, 9.439], [6.361, 10.706, 10.926], [1.564, 3.969, 9.407], [7.496, 1.932, 0.107], [0.48, 4.375, 2.88], [3.56, 7.076, 0.854], [2.121, 6.471, 9.765]], "Si": [[2.047, 7.199, 0.07], [9.717, 7.178, 8.02], [0.027, 9.884, 8.655], [4.019, 1.443, 9.287], [7.585, 1.85, 1.702], [0.873, 5.81, 6.25], [3.38, 0.285, 1.865], [7.744, 2.222, 5.968], [2.46, 5.2, 8.822], [6.36, 4.669, 5.832], [2.659, 1.216, 4.604], [6.37, 6.496, 3.657], [8.607, 0.225, 7.707], [6.891, 0.895, 10.149], [1.812, 3.034, 10.708], [1.836, 8.343, 4.634], [9.381, 1.296, 3.748], [10.639, 9.822, 3.211], [5.932, 10.115, 6.376], [6.091, 10.303, 1.353], [7.111, 7.502, 6.364], [1.591, 5.061, 1.957], [7.731, 5.413, 9.704], [3.556, 6.982, 2.55], [0.505, 3.453, 4.24]], "Zn": [[4.323, 3.301, 1.134], [8.278, 8.096, 2.217], [5.753, 0.836, 4.031], [4.906, 6.152, 10.808]]}}, "structure_relaxed_by_dft": {"cubic_cell_side_angstrom": 11.054, "positions_angstrom": {"Al": [[5.643, 4.994, 8.294], [2.174, 10.188, 10.091], [4.624, 2.166, 6.572], [6.999, 4.649, 1.431], [2.832, 10.279, 6.808], [0.463, 0.417, 0.614]], "O": [[5.034, 7.182, 3.087], [1.314, 6.839, 5.094], [0.588, 2.086, 0.098], [7.798, 1.621, 4.389], [8.45, 7.706, 7.056], [7.643, 3.868, 5.748], [7.19, 7.282, 4.727], [2.881, 5.538, 2.87], [7.474, 10.438, 6.645], [0.653, 9.338, 4.317], [6.739, 0.375, 2.061], [6.964, 3.063, 2.158], [10.46, 8.355, 8.75], [4.572, 10.771, 6.931], [5.794, 10.346, 4.597], [4.282, 1.566, 2.016], [6.328, 6.295, 9.522], [9.789, 8.393, 2.906], [0.51, 4.377, 5.534], [7.369, 6.052, 2.474], [10.694, 6.33, 7.078], [10.982, 10.581, 1.949], [1.067, 6.343, 1.112], [2.25, 0.089, 0.723], [2.717, 0.129, 3.367], [3.288, 2.365, 10.512], [8.872, 1.658, 6.79], [2.792, 8.862, 5.809], [4.113, 1.872, 4.892], [1.741, 2.484, 4.066], [7.989, 0.386, 8.948], [2.224, 3.972, 0.975], [10.215, 2.506, 4.291], [4.064, 5.037, 9.084], [9.685, 10.873, 4.13], [2.612, 8.119, 3.197], [1.636, 9.849, 8.194], [5.097, 3.989, 6.748], [5.877, 8.541, 6.632], [5.295, 4.776, 0.994], [9.111, 1.516, 2.14], [2.117, 5.467, 7.274], [7.143, 4.157, 8.713], [9.011, 6.164, 9.093], [6.392, 6.004, 6.796], [6.743, 8.708, 1.445], [3.553, 11.003, 9.489], [4.492, 10.083, 1.604], [10.072, 10.613, 7.619], [0.311, 10.636, 10.056], [8.055, 4.93, 0.112], [6.28, 1.726, 6.459], [5.761, 5.081, 4.355], [2.082, 0.539, 5.923], [1.833, 8.713, 10.9], [3.541, 2.136, 7.911], [5.594, 1.661, 9.437], [6.277, 10.557, 10.718], [1.557, 3.966, 9.429], [7.645, 1.75, 11.039], [0.427, 4.413, 2.906], [3.541, 7.069, 0.867], [2.101, 6.478, 9.717]], "Si": [[2.028, 7.191, 0.093], [9.66, 7.144, 7.998], [0.03, 9.853, 8.605], [3.988, 1.47, 9.29], [7.607, 1.716, 1.581], [0.898, 5.783, 6.232], [3.393, 0.2, 1.889], [7.668, 2.244, 5.9], [2.459, 5.18, 8.816], [6.247, 4.657, 5.817], [2.616, 1.219, 4.59], [6.331, 6.435, 3.643], [8.589, 0.199, 7.471], [6.859, 0.817, 9.98], [1.79, 3.034, 10.732], [1.852, 8.325, 4.647], [9.28, 1.315, 3.747], [10.544, 9.751, 3.264], [5.892, 10.141, 6.172], [6.081, 10.118, 1.215], [7.032, 7.492, 6.34], [1.575, 5.072, 2.01], [7.731, 5.34, 9.664], [3.549, 7.0, 2.559], [0.461, 3.444, 4.23]], "Zn": [[4.317, 3.227, 1.213], [8.236, 7.963, 2.159], [5.556, 0.931, 3.739], [4.908, 6.144, 10.786]]}}, "run_times": ["melt and quench on the learned potential PET-MAD-S 1.6 (with VASP's single points, to correct its pressure), 6 runs (98 to 103 atoms): 4,327 to 11,659 s each on 4 vCPUs (AMD EPYC, Intel Xeon).", "r²SCAN+rVV10 relaxation in VASP, 6 runs (98 to 103 atoms): 631 to 1,536 s each on 16 vCPUs (AMD EPYC, Intel Xeon).", "r²SCAN response to a field in VASP, 4 runs (98 to 103 atoms): 759 to 2,023 s each on 16 vCPUs (AMD EPYC, Intel Xeon).", "r²SCAN+rVV10 force constants in VASP, 4 runs (98 to 103 atoms): 1,017 to 1,983 s each on 16 vCPUs (AMD EPYC).", "r²SCAN+rVV10 elastic constants in VASP, 6 runs (98 to 103 atoms): 1,536 to 3,254 s each on 16 vCPUs (AMD EPYC, Intel Xeon).", "HSE06 levels in VASP, 4 runs (98 to 103 atoms): 147 to 299 s each on 16 vCPUs (AMD EPYC, Intel Xeon).", "r²SCAN optical spectrum in VASP, 4 runs (98 to 103 atoms): 464 to 904 s each on 16 vCPUs (AMD EPYC, Intel Xeon).", "r²SCAN response to a field in VASP (again, by damped steps, as the Born charges had missed their sum rule) (98 atoms): 2,272 s on 16 vCPUs (AMD EPYC)."]}